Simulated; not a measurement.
{"material": "amorphous B₃₉H₃₅N₂₆ at 1.960 g/cm³", "nominal_atomic_percent": {"B": 39.0, "H": 35.0, "N": 26.0}, "how_its_cells_were_made": "Learned potentials (NEPs) cooled 6 melts of about 133 atoms (starting temperature 3400 to 3900 K) at 7.4 to 31 K/ps, at the stated density. Of several coolings of each, the amorphous one of lowest energy was annealed by the learned potential PET-MAD. The amorphous ones were 6 from NEP89. VASP, in r²SCAN+rVV10 without spin, then relaxed each glass's atoms at 0 K. Springs hindered gas molecules from forming while it was hot. The density is an input. So fast a quench leaves far more dangling bonds than a real film has, and the composition may really crystallise or unmix.", "cell": "Number 1 of 6. One cell's values scatter about the glass's.", "atoms_in_the_cell": {"B": 52, "H": 47, "N": 35}, "structure": {"method": "A learned potential's quench, last relaxed in r²SCAN+rVV10 by our DFT code.", "cubic_cell_side_angstrom": 9.767, "positions_angstrom": {"B": [[0.05, 6.42, 1.39], [4.55, 6.84, 8.19], [6.83, 9.54, 7.77], [5.02, 3.44, 6.17], [4.25, 6.49, 0.83], [0.45, 6.19, 8.29], [2.07, 0.44, 5.62], [3.61, 8.84, 6.96], [1.34, 9.59, 0.71], [0.1, 3.72, 0.4], [8.18, 4.2, 0.65], [2.9, 8.11, 2.06], [9.36, 5.37, 0.1], [9.51, 1.83, 6.82], [5.61, 4.94, 4.41], [2.35, 3.73, 5.87], [7.41, 3.51, 5.54], [5.38, 0.94, 9.61], [4.41, 4.83, 3.24], [8.15, 5.86, 1.27], [8.94, 5.84, 2.87], [7.92, 4.5, 2.36], [2.23, 0.66, 3.03], [7.95, 1.46, 6.17], [9.34, 0.95, 9.16], [9.43, 4.22, 3.19], [1.26, 8.0, 6.83], [0.22, 3.75, 4.7], [3.95, 2.86, 8.51], [8.59, 8.08, 3.7], [4.22, 2.52, 2.41], [3.44, 8.64, 4.44], [0.84, 3.8, 1.97], [4.94, 7.12, 5.68], [5.74, 1.85, 7.31], [8.97, 3.19, 1.86], [4.53, 6.72, 3.33], [3.1, 1.74, 0.81], [0.88, 5.44, 2.54], [0.14, 3.44, 6.49], [8.51, 6.2, 5.41], [1.14, 5.1, 0.82], [5.99, 1.64, 4.5], [7.48, 7.12, 7.57], [3.66, 5.44, 6.51], [8.18, 8.73, 5.89], [5.26, 2.68, 1.11], [3.42, 8.6, 9.47], [8.29, 3.06, 7.06], [2.25, 3.62, 3.34], [8.75, 4.47, 5.81], [1.59, 0.24, 8.09]], "H": [[5.45, 8.68, 0.53], [5.47, 5.32, 9.38], [5.97, 3.73, 8.24], [9.14, 0.12, 1.33], [0.42, 3.01, 9.3], [8.25, 1.38, 9.12], [7.27, 6.58, 0.92], [6.49, 1.04, 1.82], [1.29, 7.3, 5.87], [3.39, 3.9, 8.8], [1.83, 3.55, 7.88], [1.76, 1.55, 5.82], [1.7, 5.92, 3.25], [1.06, 5.37, 7.75], [6.07, 9.29, 4.54], [9.4, 1.32, 5.71], [7.41, 9.39, 2.74], [1.19, 1.27, 3.18], [5.62, 3.77, 0.79], [9.02, 5.77, 8.72], [7.8, 8.09, 1.73], [1.0, 8.76, 2.58], [0.3, 7.55, 1.16], [6.6, 7.96, 9.21], [8.74, 2.04, 2.04], [2.67, 6.07, 6.63], [4.06, 0.17, 7.08], [0.13, 8.23, 8.65], [4.45, 9.68, 1.31], [1.61, 2.89, 2.3], [5.47, 2.39, 3.66], [4.34, 1.34, 5.83], [7.33, 3.84, 9.7], [5.84, 5.75, 1.91], [8.97, 0.2, 4.4], [6.86, 4.31, 2.91], [2.18, 5.26, 0.28], [3.28, 2.17, 7.77], [5.73, 5.55, 6.82], [7.37, 6.01, 8.02], [2.05, 2.13, 0.44], [7.25, 1.83, 0.59], [6.53, 6.97, 4.24], [5.07, 0.14, 3.4], [8.0, 3.27, 8.17], [8.04, 2.06, 4.0], [3.66, 5.73, 3.86]], "N": [[6.0, 0.83, 8.25], [6.35, 1.55, 0.95], [3.73, 4.17, 6.0], [5.2, 1.88, 5.86], [4.28, 2.04, 9.75], [7.02, 8.22, 8.34], [7.55, 0.05, 6.57], [1.99, 9.28, 6.82], [0.56, 7.55, 8.02], [1.66, 3.64, 4.6], [7.99, 7.32, 6.26], [4.88, 6.14, 9.39], [8.96, 9.01, 4.72], [5.59, 6.59, 4.44], [1.49, 3.68, 6.94], [0.02, 0.26, 0.55], [4.76, 9.4, 0.37], [7.44, 2.1, 4.83], [3.81, 8.01, 8.17], [4.86, 5.94, 2.09], [1.81, 9.14, 2.08], [5.95, 0.28, 3.87], [5.28, 3.19, 7.72], [3.65, 7.87, 3.25], [8.11, 8.68, 2.49], [0.39, 1.03, 7.98], [6.1, 4.21, 5.51], [2.62, 0.03, 4.4], [4.94, 6.22, 6.88], [2.21, 9.54, 9.35], [8.62, 6.68, 4.03], [3.34, 1.33, 2.2], [4.06, 8.19, 5.66], [3.28, 7.54, 0.83], [3.57, 3.71, 2.94]]}}, "density": {"method": "It's an input.", "g_per_cm3": 1.96}, "pressure": {"method": "The static pressure at that density, in r²SCAN+rVV10 by our DFT code.", "known_error": "It was within 1.5 GPa of VASP's in 19 films. It depends on the quench, and isn't a prediction of a deposited film's stress.", "gpa": 6.4}, "thermal_conductivity": {"method": "Calculated by the harmonic theory of Allen and Feldman, in r²SCAN+rVV10 without spin, by our plane-wave PAW DFT code. That relaxed the cell's atoms again at its volume, to 0.003 eV/Å, and found its force constants by perturbation theory, at 500 eV and the k-point (¼, ¼, ¼). They were interpolated to 4×4×4 wavevectors, with the long-ranged forces of the Born charges. A mode's diffusivity sums its couplings to the others by the heat flux, and we gave that sum's delta function a Gaussian's standard deviation of 2.2 meV, which is four spacings of the lower half of the modes. The modes have Bose–Einstein statistics, and the structure is frozen at every temperature. Anharmonicity, the long free paths of sound waves, any electrons' heat and a film's interfaces are left out.", "known_error": "It failed its check, and can read far too low. For 17 films of silicon nitride, silicon and carbon at room temperature, it gave a median 0.7 of the measured value, and 0.4 to 1.0 for eight in ten. It told them apart no better than one constant does. Hydrogenated silicon came out at a third of the measured value, and a bulk diamond-like carbon at under a tenth. Three carbon films read 0.8 to 1.5 at room temperature, and 0.4 to 0.9 at 100 K.", "cautions": ["Some of these results are doubtful; see the notes after them."], "at_300_k_w_per_m_k": 1.01, "along_x_y_and_z_at_300_k_w_per_m_k": [0.718, 0.954, 1.35], "by_temperature_w_per_m_k": {"100 K": 0.383, "150 K": 0.581, "200 K": 0.749, "250 K": 0.889, "300 K": 1.01, "400 K": 1.18, "500 K": 1.3, "600 K": 1.38}, "notes_on_the_results": {"cautions": ["In this cell, halving or doubling the Gaussian changes the value at 100 K by 10%."]}}, "dielectric_response": {"method": "Perturbation theory in r²SCAN+rVV10 by our DFT code, on a shifted 2×2×2 mesh, with the ions' part from the harmonic modes at Γ. One soft mode can dominate that part in a cell.", "known_error": "These weren't checked against measurements, and defect levels in a quenched cell's gap can inflate them. In 16 cells the electronic constant was a median 7% above that of a method in VASP, and the static one 11%.", "electronic_dielectric_constant": 4.27, "static_dielectric_constant": 7.11, "mean_born_charges_e": {"B": 1.21, "H": 0.02, "N": -1.82}}, "run_times": ["r²SCAN+rVV10 relaxation, perturbation theory with a field and Allen–Feldman sums in our DFT code (134 atoms): 578 s on 16 vCPUs (AMD EPYC)."]}